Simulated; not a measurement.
{"film": "amorphous In₂O₃", "defect": "one added H", "method": "Plane-wave PAW DFT in VASP 6.6.1, with the potentials In_d, Ga_d_GW, Zn, O and H, at 450 eV, in a periodic amorphous cell of about 72 metal atoms, made self-consistent at the one k-point (¼, ¼, ¼). Each run begins with a rough one in PBEsol, which in a charged cell gives a BRMIX warning, as it starts from neutral atoms. Every run is a single point at a structure that r²SCAN relaxed in our DFT code, in a cell that a learned potential had quenched. A defect's structure is a minimum from a search about one site. It needn't be the lowest there, nor its charge the stable one. The cell has one defect for about 100 O, and a uniform background cancels any charge. Its O are matched to the perfect film's by the least movement, which also names any vacant site, and a distance from the defect is from the nearest of that site and its H. r²SCAN and LAK are meta-GGAs, and HSE06 is a screened hybrid. A quadrupole coupling, as NMR sees it, is C_Q = eQV_zz/h, where V_zz is the largest principal value in size of the electric field gradient at the nucleus, with the atoms at rest and no spin. η is that tensor's asymmetry, from 0 to 1, and near 1 the sign of C_Q means little. Q is 2.85783 for ²H, −25.58 for ¹⁷O, 772 for ¹¹⁵In, 107 for ⁷¹Ga and 122 for ⁶⁷Zn, in mb (Pyykkö, Mol. Phys. 116, 1328, 2018), the last good to 8%. The cores are frozen, so their polarisation is left out. The atoms described are any H, any hydroxyl's O, the nearest metal to any H on metal and, where electrons are trapped, the nearby metal or pair of metals whose spheres gain most s electrons in r²SCAN. Beside an H, those must also match the metals that hold the electrons in our DFT code. If that leaves no O or no metal, the most changed one is added, which is that within 4 Å whose 1s level the defect moves most, up or down. In, Ga and Zn count as bonded to O within 2.65, 2.35 and 2.5 Å, and to H within 2.45, 2.2 and 2.25, and H to O within 1.3.", "film's_making": "The film is modelled by 7 cubic, periodic and stoichiometric cells of 180 atoms, with no surface and no hydrogen of their own. A learned potential cooled each from a melt, at 30 K/ps from 1,900 to 700 K, at no pressure. Most compositions were cooled more slowly, but those like this one then tend to crystallise. 5 more of this film's cells were dropped for beginning to crystallise. r²SCAN relaxed the cells to zero pressure, though a cube keeps a shear stress of about 1 GPa, and aged them: it put a vacancy (neutral, and +2) or a proton at each O, or a hydride beside each metal atom, relaxed, undid that and relaxed again, and kept any form that was over 0.04 eV lower with no O–O or metal–metal bond. A wider search can still find lower ones. A sputtered or ALD film isn't made so, and its structure may differ.", "known_errors": "Against PySCF's r²SCAN with all electrons in 11 small molecules, the gradients at In, Ga and Zn were on average 10 to 12% too small with the usual potentials, and 2 to 4% with semicore ones, which free the next s and p shells. With either they were about 4% too small at O, and 3% too large at H. In four cells of amorphous InGaZnO₄, semicore potentials raised In's by 10%, Ga's by 9% and Zn's by 4%. No value here is corrected for that. In five defects' cells with the usual potentials, a cutoff of 600 eV or four k-points moved an element's in r²SCAN by under 1% on average. No larger cell was tried, and no second code has repeated a film.", "lab_check": "Against seven measured couplings of Zn, Ga and O in crystalline oxides and hydroxides, r²SCAN's median miss was 20%, which misses our bar of 15%, LAK's 20% and HSE06's 18%. r²SCAN's were 20 to 26% too small at three Ga, 43% at the one Zn, and up to 17% too large at three O. With semicore potentials, which we tried afterwards, its median miss was 18%. We found none at In or H, or in a film.", "series": "Quadrupole couplings: added H atoms in amorphous In₂O₃", "cell": {"name": "cell 7, site 78", "atoms_with_no_defect": "In72 O108", "side_Å": 13.59, "film's_density_g/cm³": 6.77}, "charge": "+1", "hydrogen_is": "a hydroxyl", "atoms_within_4_Å_of_the_defect_or_described_below,_by_their_numbers_in_this_cell,_xyz_in_Å": "H 180: 0.00 0.00 0.00; O 127: -0.26 -0.77 0.55; O 78: -0.24 1.46 -0.91; In 44: -1.20 0.05 -2.25; In 53: 0.72 -2.51 -0.10; In 68: 1.10 2.28 0.70; O 154: -0.58 1.75 1.89; In 21: -2.16 1.50 0.54; O 74: 0.13 -1.73 -2.07; In 39: -0.54 -0.30 2.75; O 109: 2.72 0.82 0.83; O 177: -2.53 -0.37 1.75; O 120: -3.04 0.65 -1.17; In 52: -2.49 -2.21 0.78; O 179: 2.01 -2.31 1.59; In 3: 0.96 2.55 -2.44; O 158: 1.38 0.22 3.43; O 110: -0.88 -3.59 0.69; O 97: -0.11 1.13 -3.73; O 123: -0.46 -2.26 3.22; In 40: 3.00 -0.68 2.50; O 160: 2.12 3.23 -0.93", "nuclei": [{"nucleus": "²H of atom 180", "is": "a hydroxyl's H", "neighbours_(and_how_many_O_each_metal_has)": "nearest O at 0.981 and 1.74 Å; its O has In at 2.10 Å (5 O), In at 2.27 Å (6 O)", "C_Q_MHz": {"r²SCAN": 0.236, "LAK": 0.235, "HSE06": 0.238}, "η": {"r²SCAN": 0.05, "LAK": 0.06, "HSE06": 0.05}}, {"nucleus": "¹⁷O of atom 127", "is": "a hydroxyl's O", "neighbours_(and_how_many_O_each_metal_has)": "In at 2.10 Å (5 O), In at 2.27 Å (6 O); H at 0.981 Å", "from_the_defect_Å": 0.98, "in_the_perfect_film": "In at 2.11 Å (5 O), In at 2.15 Å (5 O), In at 2.19 Å (6 O)", "moved_from_there_Å": 0.82, "in_the_perfect_film_in_r²SCAN": {"C_Q_MHz": 1.96, "η": 0.93}, "C_Q_MHz": {"r²SCAN": -5.41, "LAK": -5.69, "HSE06": -5.44}, "η": {"r²SCAN": 0.47, "LAK": 0.38, "HSE06": 0.52}}, {"nucleus": "¹¹⁵In of atom 52", "is": "the most changed metal within 4 Å", "neighbours": "O at 2.04, 2.09, 2.12 and 2.12 Å; nearest metal In at 3.10 Å", "from_the_defect_Å": 3.42, "in_the_perfect_film": "O at 2.04, 2.13, 2.15, 2.16 and 2.20 Å; nearest metal In at 3.13 Å", "moved_from_there_Å": 0.08, "in_the_perfect_film_in_r²SCAN": {"C_Q_MHz": 109, "η": 0.78}, "C_Q_MHz": {"r²SCAN": 219, "LAK": 218, "HSE06": 232}, "η": {"r²SCAN": 0.23, "LAK": 0.23, "HSE06": 0.24}}], "other_atoms_within_4_Å": {"columns": "the atom (and its neighbours), its distance from the defect in Å, C_Q in MHz in the perfect film in r²SCAN, the same here in r²SCAN, LAK and HSE06, and η here in r²SCAN", "rows": ["O 78 (In4) 1.74 3.71 3.11 2.74 3.43 0.66", "In 44 (5 O, was 6 O) 2.55 -238 -236 -233 -251 0.83", "In 53 (5 O) 2.61 -155 -145 -142 -155 0.40", "In 68 (6 O) 2.63 137 -140 -139 -146 0.75", "O 154 (In4) 2.64 -1.60 -2.05 -1.94 -2.14 0.98", "In 21 (6 O) 2.68 -282 -255 -253 -268 0.63", "O 74 (In4) 2.70 -2.72 -3.57 -3.33 -3.80 0.75", "In 39 (6 O, was 5 O) 2.82 331 203 203 216 0.76", "O 109 (In4) 2.96 2.11 2.23 2.13 2.35 0.67", "O 177 (In4) 3.10 1.73 -2.44 -2.30 -2.55 0.29", "O 120 (In4) 3.32 -1.29 1.90 1.79 1.99 0.62", "O 179 (In4) 3.45 -3.09 -2.73 -2.60 -2.87 0.46", "In 3 (5 O) 3.66 -194 -219 -216 -231 0.07", "O 158 (In3) 3.70 4.79 4.66 4.24 4.98 0.47", "O 110 (In4) 3.76 4.50 5.22 4.88 5.47 0.49", "O 97 (In4) 3.90 2.36 -2.00 -1.86 -2.14 0.75", "O 123 (In3) 3.96 5.22 5.27 4.85 5.54 0.61", "In 40 (6 O) 3.96 144 180 180 187 0.25", "O 160 (In3) 3.97 -3.28 3.48 3.17 3.69 0.94"]}, "run_times": ["r²SCAN ground state, with core levels and field gradients, in VASP, 2 runs (180 to 181 atoms): 506 to 652 s each on 16 vCPUs (AMD EPYC, Intel Xeon).", "LAK ground state, with core levels and field gradients, in VASP (181 atoms): 1,162 s on 16 vCPUs (AMD EPYC).", "HSE06 ground state, with core levels and field gradients, in VASP (181 atoms): 2,309 s on 16 vCPUs (AMD EPYC)."]}